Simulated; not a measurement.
{"formula": "K2CdBiH", "space_group": "P2_1/m", "property": "orbital make-up of the electronic states", "method": {"name": "r²SCAN+rVV10, with Löwdin's projections of the states", "program": "our DFT code", "known_error": "In our tests on 61 crystals, our DFT code and VASP agreed within 0.05 eV on a centre and 1 point on a share nine times in ten, but another choice of orbitals often changes a share by 10 to 60% of itself, and typically moves a centre by 0.1 eV, or by 0.3 for an early metal's d and 0.7 for a metal's p."}, "notes": ["Our DFT code projects the states on free atoms' orbitals, made orthogonal by Löwdin's method, and our own script averages over energy, so counts and shares are approximate.", "A shell's centre is the mean energy of the middle 80% of its filled states, over all its element's atoms, and its marks are the means around their 10% and 90% points. Its count includes its share of the bonds, so a formally empty shell has one too.", "In our tests against measurement (in arXiv:1505.05245 and arXiv:2007.11150), r²SCAN put the d states of Zn and Cd 1.6 to 3.2 eV too high.", "Energies are from the valence-band top, and states are counted down to −12 eV, or −17 for K 3p, Cd 4d, Bi 6s and Bi 6p. A shell may have gaps between its marks, so its centre is a mean and needn't be a level. Weight in a distant band can pull a mark far out, and the centre too.", "The shares of the highest filled and the lowest empty state are means over any states that are degenerate with them. Those within 0.3 eV can differ, since a flatter band nearby can outweigh that state.", "These states are calculated without spin–orbit coupling, which would split Bi 6p, and could mix or swap the make-up of the band edges.", "The remaining notes are on the crystal's structure and ground state.", "The ground state's two gaps alone don't show whether spin–orbit coupling has inverted the bands.", "Without spin–orbit coupling, the gap in r²SCAN+rVV10 of a compound of Pb, Bi or Po can be far wider than the real one, as it is in PbTe and Bi₂Te₃.", "With spin–orbit coupling a gap in r²SCAN+rVV10 is usually too narrow, unless the bands are inverted, so it needn't be nearer the real one than the gap without."], "caution": "Some of these results are doubtful; see the notes after them.", "values": {"filled_shells": {"K 3p": {"electrons_per_atom": 6.0, "centre_eV": -14.92, "lower_mark_eV": -15.0, "upper_mark_eV": -14.8}, "Cd 4d": {"electrons_per_atom": 10.0, "centre_eV": -8.68, "lower_mark_eV": -8.9, "upper_mark_eV": -8.4}, "Bi 6s": {"electrons_per_atom": 1.8, "centre_eV": -10.09, "lower_mark_eV": -10.4, "upper_mark_eV": -7.4}, "Bi 6p": {"electrons_per_atom": 4.7, "centre_eV": -1.24, "lower_mark_eV": -3.3, "upper_mark_eV": -0.3}, "H 1s": {"electrons_per_atom": 1.6, "centre_eV": -3.44, "lower_mark_eV": -5.4, "upper_mark_eV": -1.2}}, "shares_within_0.3_eV_of_the_valence_band_top_percent": {"Bi 6p": 87, "Cd 4d": 2, "H 1s": 1, "the rest": 10}, "shares_within_0.3_eV_of_the_conduction_band_bottom_percent": {"Bi 6p": 14, "Bi 6s": 7, "H 1s": 2, "the rest": 77}, "shares_of_the_highest_filled_state_percent": {"Bi 6p": 92, "Cd 4d": 2, "the rest": 6}, "shares_of_the_lowest_empty_state_percent": {"Bi 6p": 13, "Bi 6s": 7, "H 1s": 1, "the rest": 79}}, "structure": {"cell": {"a": 7.487, "b": 4.887, "c": 8.422, "beta": 108.21}, "sites": [["K", "2e", 0.1289, 0.25, 0.3679], ["K", "2e", 0.2479, 0.25, 0.9508], ["Cd", "2e", 0.5839, 0.25, 0.6814], ["Bi", "2e", 0.6392, 0.25, 0.3265], ["H", "2e", 0.8339, 0.25, 0.8368]], "relaxed_in": "r²SCAN+rVV10", "starting_structure": "a calculated one from the Alexandria database"}, "ground_state": {"method": "r²SCAN+rVV10", "program": "our DFT code", "energy_above_hull_meV_per_atom": 7, "magnetic_order": "none"}, "notes_on_the_results": {"notes": ["The highest energy at which K 3p holds most of the states is −14.83 eV, and the next band begins 4.30 eV above that.", "The rest of the states lies in shells that aren't named, such as most elements' outer s, or in no orbital, as between the atoms. At the conduction-band bottom it is so large that the named shells are a poor description. Most metals' empty p shells aren't projected on, so their neighbours' counts and shares take in part of that weight.", "The remaining notes are on the crystal's structure and ground state.", "The crystal's relaxation moved far from the starting structure."]}, "run_times": {"this_property": ["Our DFT code, r²SCAN+rVV10 single point with density of states (10 atoms, 96 k-points, 672-point k-mesh for the density of states): 47 s on 16 vCPUs (Intel Xeon)."]}}